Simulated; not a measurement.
{"formula": "C14H15ClCuN2O7", "space_group": "P-1", "property": "electric field gradients and quadrupole couplings", "method": {"name": "r²SCAN+rVV10", "program": "dft", "known_error": "In our tests on 74 crystals, none a known magnet or with a U, 83 quadrupole couplings lay typically 10% from the measured ones, but small ones can be far off, and in four salts with nearly degenerate d orbitals Fe's Mössbauer splittings were mostly 1.6 to 3 times too large."}, "notes": ["The gradients are for atoms at rest. Vzz is the tensor's principal value of largest size. A coupling is the size of eQVzz/h, for the isotope's tabulated quadrupole moment Q (Stone, IAEA, INDC(NDS)-0833, 2021). A site's number counts its element's sites in the structure's order.", "The gradients are those of the magnetic state, whose order, uneven filling of the orbitals or slight distortion can give a site a gradient or an asymmetry that the structure's symmetry forbids. Where it makes a site's atoms differ, the largest is given. An NQR line leaves out the hyperfine field of that order, which would split it.", "Our tests had no ²H, and no ¹⁴N in a molecule. Where water or a CH₃, NH₃ or NH₄ group turns, a measured coupling is an average, and can be far smaller.", "The remaining notes are on the crystal's structure and ground state.", "r²SCAN binds monovalent Cu in oxides too weakly against divalent Cu and the metal, by about 0.1 eV for each Cu atom in our test against measurement. So it makes Cu₂O unstable against CuO and Cu, though the real one is stable. r²SCAN binds monovalent Cu in halides too weakly against divalent Cu and the metal, by 0.3 to 0.5 eV for each Cu atom in our tests against measurement. So it makes the real CuCl, CuBr and CuI unstable, and halides with less Cu too stable.", "Without a U, the gap in r²SCAN+rVV10 of a compound with moments on an open d shell can be several times too narrow.", "r²SCAN+rVV10 can choose the wrong magnetic order, or give one to a crystal that really has none."], "caution": "Some of these results are doubtful; see the notes after them.", "values": {"sites": {"N1": {"Vzz_1e21_V_per_m2": -5.35, "asymmetry": 0.07, "isotope": "14N", "quadrupole_coupling_size_MHz": 2.64, "highest_NQR_line_MHz": 2.03}, "N2": {"Vzz_1e21_V_per_m2": -5.47, "asymmetry": 0.07, "isotope": "14N", "quadrupole_coupling_size_MHz": 2.7, "highest_NQR_line_MHz": 2.07}, "H1": {"Vzz_1e21_V_per_m2": 2.71, "asymmetry": 0.08, "isotope": "2H", "quadrupole_coupling_size_MHz": 0.188, "highest_NQR_line_MHz": 0.144}, "H2": {"Vzz_1e21_V_per_m2": 2.54, "asymmetry": 0.18, "isotope": "2H", "quadrupole_coupling_size_MHz": 0.175, "highest_NQR_line_MHz": 0.139}, "H3": {"Vzz_1e21_V_per_m2": 2.79, "asymmetry": 0.06, "isotope": "2H", "quadrupole_coupling_size_MHz": 0.193, "highest_NQR_line_MHz": 0.148}, "H4": {"Vzz_1e21_V_per_m2": 2.9, "asymmetry": 0.04, "isotope": "2H", "quadrupole_coupling_size_MHz": 0.2, "highest_NQR_line_MHz": 0.152}, "H5": {"Vzz_1e21_V_per_m2": 2.56, "asymmetry": 0.09, "isotope": "2H", "quadrupole_coupling_size_MHz": 0.177, "highest_NQR_line_MHz": 0.137}, "H6": {"Vzz_1e21_V_per_m2": 2.59, "asymmetry": 0.08, "isotope": "2H", "quadrupole_coupling_size_MHz": 0.179, "highest_NQR_line_MHz": 0.138}, "H7": {"Vzz_1e21_V_per_m2": 2.38, "asymmetry": 0.18, "isotope": "2H", "quadrupole_coupling_size_MHz": 0.165, "highest_NQR_line_MHz": 0.131}, "H8": {"Vzz_1e21_V_per_m2": 2.6, "asymmetry": 0.08, "isotope": "2H", "quadrupole_coupling_size_MHz": 0.18, "highest_NQR_line_MHz": 0.138}, "H9": {"Vzz_1e21_V_per_m2": 2.76, "asymmetry": 0.07, "isotope": "2H", "quadrupole_coupling_size_MHz": 0.191, "highest_NQR_line_MHz": 0.147}, "H10": {"Vzz_1e21_V_per_m2": 2.59, "asymmetry": 0.08, "isotope": "2H", "quadrupole_coupling_size_MHz": 0.179, "highest_NQR_line_MHz": 0.138}, "H11": {"Vzz_1e21_V_per_m2": 2.86, "asymmetry": 0.05, "isotope": "2H", "quadrupole_coupling_size_MHz": 0.198, "highest_NQR_line_MHz": 0.151}, "H12": {"Vzz_1e21_V_per_m2": 2.89, "asymmetry": 0.07, "isotope": "2H", "quadrupole_coupling_size_MHz": 0.2, "highest_NQR_line_MHz": 0.153}, "H13": {"Vzz_1e21_V_per_m2": 2.03, "asymmetry": 0.14, "isotope": "2H", "quadrupole_coupling_size_MHz": 0.141, "highest_NQR_line_MHz": 0.11}, "H14": {"Vzz_1e21_V_per_m2": 3.35, "asymmetry": 0.13, "isotope": "2H", "quadrupole_coupling_size_MHz": 0.232, "highest_NQR_line_MHz": 0.181}, "H15": {"Vzz_1e21_V_per_m2": 3.98, "asymmetry": 0.08, "isotope": "2H", "quadrupole_coupling_size_MHz": 0.275, "highest_NQR_line_MHz": 0.212}, "Cu": {"Vzz_1e21_V_per_m2": 12.6, "asymmetry": 0.75, "Vzz_axis": "towards a neighbouring N", "isotope": "63Cu", "quadrupole_coupling_size_MHz": 67.3, "highest_NQR_line_MHz": 36.7}, "C1": {"Vzz_1e21_V_per_m2": 2.95, "asymmetry": 0.21}, "C2": {"Vzz_1e21_V_per_m2": 2.7, "asymmetry": 0.9}, "C3": {"Vzz_1e21_V_per_m2": -2.93, "asymmetry": 0.93}, "C4": {"Vzz_1e21_V_per_m2": 3.47, "asymmetry": 0.25}, "C5": {"Vzz_1e21_V_per_m2": 3.1, "asymmetry": 0.06}, "C6": {"Vzz_1e21_V_per_m2": 3.6, "asymmetry": 0.29}, "C7": {"Vzz_1e21_V_per_m2": 2.82, "asymmetry": 0.93}, "C8": {"Vzz_1e21_V_per_m2": 3.79, "asymmetry": 0.28}, "C9": {"Vzz_1e21_V_per_m2": 3.67, "asymmetry": 0.3}, "C10": {"Vzz_1e21_V_per_m2": -3.05, "asymmetry": 0.98}, "C11": {"Vzz_1e21_V_per_m2": 3.18, "asymmetry": 0.1}, "C12": {"Vzz_1e21_V_per_m2": 3.22, "asymmetry": 0.39}, "C13": {"Vzz_1e21_V_per_m2": 3.24, "asymmetry": 0.17}, "C14": {"Vzz_1e21_V_per_m2": 3.39, "asymmetry": 0.8}, "O1": {"Vzz_1e21_V_per_m2": -13.0, "asymmetry": 0.4, "isotope": "17O", "quadrupole_coupling_size_MHz": 8.04, "highest_NQR_line_MHz": 2.34}, "O2": {"Vzz_1e21_V_per_m2": -15.4, "asymmetry": 1.0, "isotope": "17O", "quadrupole_coupling_size_MHz": 9.5, "highest_NQR_line_MHz": 2.51}, "O3": {"Vzz_1e21_V_per_m2": -16.2, "asymmetry": 0.91, "isotope": "17O", "quadrupole_coupling_size_MHz": 10.0, "highest_NQR_line_MHz": 2.69}, "O4": {"Vzz_1e21_V_per_m2": -11.6, "asymmetry": 0.79, "isotope": "17O", "quadrupole_coupling_size_MHz": 7.17, "highest_NQR_line_MHz": 1.96}, "O5": {"Vzz_1e21_V_per_m2": -15.1, "asymmetry": 0.01, "isotope": "17O", "quadrupole_coupling_size_MHz": 9.36, "highest_NQR_line_MHz": 2.81}, "O6": {"Vzz_1e21_V_per_m2": -13.5, "asymmetry": 0.79, "isotope": "17O", "quadrupole_coupling_size_MHz": 8.34, "highest_NQR_line_MHz": 2.28}, "O7": {"Vzz_1e21_V_per_m2": 12.4, "asymmetry": 0.12, "isotope": "17O", "quadrupole_coupling_size_MHz": 7.7, "highest_NQR_line_MHz": 2.3}, "Cl": {"Vzz_1e21_V_per_m2": 13.1, "asymmetry": 0.18, "isotope": "35Cl", "quadrupole_coupling_size_MHz": 25.9, "highest_NQR_line_MHz": 13.0}}}, "structure": {"cell": {"a": 7.659, "b": 8.895, "c": 11.289, "alpha": 83.29, "beta": 79.71, "gamma": 81.35}, "sites": [["N", "2i", 0.0766, 0.3499, 0.3833], ["N", "2i", 0.095, 0.3594, 0.8681], ["H", "2i", 0.0255, 0.8297, 0.1432], ["H", "2i", 0.0869, 0.7627, 0.7952], ["H", "2i", 0.1448, 0.8288, 0.369], ["H", "2i", 0.1591, -0.0005, 0.996], ["H", "2i", 0.256, 0.6383, 0.9557], ["H", "2i", 0.3012, 0.5582, 0.4478], ["H", "2i", 0.3223, 0.3899, 0.6319], ["H", "2i", 0.3262, 0.6627, 0.5664], ["H", "2i", 0.3409, 0.3011, 0.3069], ["H", "2i", 0.3529, 0.5927, 0.8078], ["H", "2i", 0.4072, 0.09, 0.4635], ["H", "2i", 0.4144, 0.3856, 0.0289], ["H", "2i", 0.412, 0.9038, 0.7927], ["H", "2i", 0.4334, 0.1536, 0.6666], ["H", "2i", 0.4597, 0.7432, 0.2794], ["Cu", "2i", 0.0207, 0.5059, 0.2535], ["C", "2i", 0.0342, 0.8027, 0.4392], ["C", "2i", 0.0594, 0.685, 0.5298], ["C", "2i", 0.0749, 0.2114, 0.8969], ["C", "2i", 0.1358, 0.1168, 0.5614], ["C", "2i", 0.1751, 0.1187, 0.9739], ["C", "2i", 0.1769, 0.9974, 0.6624], ["C", "2i", 0.2153, 0.4205, 0.914], ["C", "2i", 0.2384, 0.5917, 0.5375], ["C", "2i", 0.2336, 0.5854, 0.8777], ["C", "2i", 0.2387, 0.2681, 0.3807], ["C", "2i", 0.2736, 0.1515, 0.4682], ["C", "2i", 0.2996, 0.1812, 0.0227], ["C", "2i", 0.3206, 0.3334, 0.9915], ["C", "2i", 0.404, 0.0857, 0.1106], ["O", "2i", 0.0555, 0.9257, 0.7189], ["O", "2i", 0.0761, 0.6568, 0.835], ["O", "2i", 0.2108, 0.4626, 0.621], ["O", "2i", 0.3379, 0.9815, 0.6815], ["O", "2i", 0.376, 0.9565, 0.1493], ["O", "2i", 0.4754, 0.2542, 0.6546], ["O", "2i", 0.4736, 0.8423, 0.8596], ["Cl", "2i", 0.2907, 0.5859, 0.202]], "relaxed_in": "r²SCAN+rVV10", "starting_structure": "a measured one from the Crystallography Open Database"}, "ground_state": {"method": "r²SCAN+rVV10", "program": "dft", "energy_above_hull_meV_per_atom": 201, "magnetic_order": "ferromagnetic", "kind_of_order_is_decided_in_this_method": false}, "notes_on_the_results": {"notes": ["By Löwdin's projections, Cu's d orbitals hold 9.33 electrons, and dxy + dx²−y² − (dxz + dyz)/2 − dz² is +0.53, with z along the axis of Vzz. These counts move charge from anions to cations, so they compare only between sites with like neighbours, and to about 0.03 electron. A positive imbalance makes Vzz more positive, but uneven p orbitals, which aren't counted, often outweigh it.", "Where the asymmetry is near 1, Vzz's sign and axis say little.", "The remaining notes are on the crystal's structure and ground state.", "Its volume ends 5% smaller than in the measured structure from which it began. The calculation leaves out thermal and zero-point expansion.", "The magnetic order is undecided, since the lowest states are too close to rank with confidence."]}, "run_times": {"this_property": ["r²SCAN+rVV10 single point with electric field gradients (80 atoms, 60 k-points, spin-polarised): 3.0 min on 16 vCPUs (Intel Xeon).", "r²SCAN+rVV10 single point (80 atoms, 60 k-points, spin-polarised): 4.8 min on 16 vCPUs (Intel Xeon).", "Together these used 2.1 vCPU-hours."]}}